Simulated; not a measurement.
{"formula": "DyCrTeO6", "space_group": "P-31c", "property": "lattice thermal conductivity", "of": {"temperature_K": 600}, "method": {"name": "the phonons' Boltzmann equation with three-phonon, four-phonon and isotope scattering but none by spins, and wave-like tunnelling between branches, on forces from r²SCAN+U", "program": "Our DFT code, phono3py 4.13 and FourPhonon 1.3, with our own scripts for the force constants", "known_error": "In our test of r²SCAN near 300 K on 44 crystals that are bonded in three dimensions, it lay typically 13% above single crystals' measured values and 50% above polycrystals', and one in ten was off by a factor of 2. None of those was a metal or a magnet, or held hydrogen."}, "notes": ["The crystal is taken as perfectly ordered, and any mixing of its elements on one kind of site, as in a solid solution, would usually lower the conductivity, and greatly if their masses differ widely.", "The conductivity is a mean over directions, for the perfect lattice as it is at 0 K, whether or not that survives to this temperature.", "The force constants were fitted to the forces in 40 randomly displaced supercells, with Born charges found by perturbation theory in our DFT code with PBEsol+U, on the crystal as relaxed in that, with a U of 2.8 eV on Cr.", "The strongest bonds set the cubic forces' share, which says little of a loosely held atom.", "The carriers' medians are weighted by the heat that each mode carries, and that of the free path needn't be the product of the other two. These medians follow whichever modes still carry the heat, so more scattering can raise them.", "Branches are counted from the lowest at each wavevector.", "The phonons' mesh has 405 wavevectors, and a listed mode's share of the heat is that of all its equivalent wavevectors together. The modes nearest Γ also stand for the longer waves that the mesh misses, so their shares, and those of the lowest frequencies, depend on the mesh.", "Tunnelling between branches is in the conductivity, and is left out of the shares of the heat and of the medians.", "The 4f levels of Dy, which scatter phonons and hold heat in a real crystal, are left out.", "The heat capacity and the diffusivity too are the vibrations' alone.", "Wavevectors q are in the reciprocal axes of the conventional cell.", "Our tests of these vibrations against measurement had no crystal with a partly filled 4f shell in the core.", "The values leave out spin–orbit coupling.", "The remaining notes are on the crystal's structure and ground state.", "Dy is calculated as trivalent, with its 4f electrons held in the core, so their moment and levels are left out. Its PAW file is pslibrary's, regenerated with an added f projector that was set by agreement with VASP.", "In our tests on oxides, the gap in r²SCAN with a U missed measured ones by 0.5 eV on average, and was about as often too wide as too narrow.", "The ground state's values with spin–orbit coupling are our DFT code's without it, plus the changes that VASP finds in r²SCAN+U, since our DFT code can't add it with our PAW files that hold 4f electrons in the core.", "r²SCAN+U can choose the wrong magnetic order, or give one to a crystal that really has none."], "caution": "The crystal's structure or ground state is in some doubt; see the notes after the results.", "structure": {"cell": {"a": 5.119, "c": 9.716}, "sites": [["Dy", "2b", 0, 0, 0], ["Cr", "2c", "1/3", "2/3", 0.25], ["Te", "2d", "2/3", "1/3", 0.25], ["O", "12i", 0.009, 0.3653, 0.6401]], "relaxed_in": "r²SCAN+U (U = 1 eV on Cr)", "starting_structure": "a calculated one from the Materials Project"}, "values": {"conductivity_W_per_m_K": 5.6, "conductivity_by_axis_W_per_m_K": {"a": 5.9, "b": 5.9, "c": 4.9}, "isotopically_pure_conductivity_W_per_m_K": 5.6, "conductivity_in_100_nm_grains_W_per_m_K": 4.2, "conductivity_by_axis_within_one_100_nm_grain_W_per_m_K": {"a": 4.5, "b": 4.5, "c": 3.6}, "frequency_below_which_heat_is_carried_in_100_nm_grains_cm-1": {"50%": 85, "90%": 327}, "percent_of_heat_by_the_lowest_three_branches_in_100_nm_grains": 54, "lattice_thermal_diffusivity_mm2_per_s": 1.8, "isochoric_heat_capacity_MJ_per_m3_K": 3.09, "heat_carriers": {"median_free_path_nm": 22, "median_speed_km_per_s": 2.9, "median_lifetime_ps": 7.4, "percent_of_heat_capacity_that_carries_half_the_heat": 1.2}, "frequency_below_which_heat_is_carried_cm-1": {"50%": 71, "90%": 260}, "percent_of_heat_by_frequency_cm-1": {"0 to 50": 22, "50 to 100": 48, "100 to 150": 11, "150 to 200": 5, "200 to 250": 3, "250 to 300": 2, "300 to 350": 4, "over 350": 5}, "percent_of_heat_by_branch": {"1": 21, "2": 18, "3": 25, "4": 6, "5": 5, "6": 2, "7 to 54": 23}, "modes_that_carry_the_most_heat": [{"branch": 3, "at": "q = (1/9, 0, 0)", "equivalent_wavevectors": 6, "frequency_cm-1": 56, "speed_km_per_s": 6.4, "lifetime_ps": 18, "percent_of_heat": 7.4}, {"branch": 3, "at": "q = (1/9, 0, 1/5)", "equivalent_wavevectors": 12, "frequency_cm-1": 69, "speed_km_per_s": 6.0, "lifetime_ps": 9.5, "percent_of_heat": 5.8}, {"branch": 1, "at": "q = (1/9, 0, 1/5)", "equivalent_wavevectors": 12, "frequency_cm-1": 35, "speed_km_per_s": 3.1, "lifetime_ps": 33, "percent_of_heat": 5.3}, {"branch": 3, "at": "q = (0, 0, 1/5)", "equivalent_wavevectors": 2, "frequency_cm-1": 38, "speed_km_per_s": 5.4, "lifetime_ps": 48, "percent_of_heat": 4.1}, {"branch": 2, "at": "q = (1/9, 0, 1/5)", "equivalent_wavevectors": 12, "frequency_cm-1": 38, "speed_km_per_s": 3.7, "lifetime_ps": 14, "percent_of_heat": 3.3}, {"branch": 1, "at": "q = (1/9, 0, 0)", "equivalent_wavevectors": 6, "frequency_cm-1": 26, "speed_km_per_s": 3.0, "lifetime_ps": 27, "percent_of_heat": 2.4}, {"branch": 5, "at": "q = (1/9, 0, 2/5)", "equivalent_wavevectors": 12, "frequency_cm-1": 92, "speed_km_per_s": 5.1, "lifetime_ps": 5.4, "percent_of_heat": 1.9}, {"branch": 2, "at": "q = (1/9, 0, 0)", "equivalent_wavevectors": 6, "frequency_cm-1": 34, "speed_km_per_s": 4.0, "lifetime_ps": 12, "percent_of_heat": 1.8}], "heat_capacity_weighted_anharmonic_linewidth_percent_of_frequency": 1.8, "cubic_forces_at_classical_thermal_displacements_percent_of_harmonic": 19, "four_phonon_percent_of_heat_carrying_phonons_scattering": 7, "tunnelling_percent_of_conductivity": 7}, "ground_state": {"method": "r²SCAN+U", "program": "our DFT code", "energy_above_hull_meV_per_atom": 0, "magnetic_order_without_4f_moments": "antiferromagnetic"}, "notes_on_the_results": {"notes": ["The forces are those of the antiferromagnetic state that was calculated, at 0 K. Its spins then have less symmetry than the crystal, so the fit averages the force constants over their domains, and misses the harmonic forces by 0.9%. Heat that the spins carry is left out, and so is their scattering of phonons. That scattering would lower the lattice's part, above all where the spins are disordered. In our test at 300 K, MnF₂, MnO and MnTe, and NiO and Fe₂O₃ with a U, came out at 0.7 to 1.4 times their measured conductivities, but Cr₂O₃ at 3.4 times.", "The conductivity would be 8% higher without four-phonon scattering, and 1% higher in the relaxation-time approximation.", "Our own correction for the longest sound waves, which phono3py's mesh samples poorly, gives 12% of the conductivity.", "The grains' walls are taken to scatter every phonon. The conductivity in grains includes 0.41 W/(m K) of tunnelling, which was calculated again with the walls' scattering added to the modes' widths. The values by axis within one grain include tunnelling.", "Tunnelling isn't calculated again for the mean values without four-phonon scattering and with one isotope of each element, but is held at 0.41 W/(m K).", "By the fitted force constants, the lowest optical mode at Γ is 106 cm⁻¹, moving the atoms mostly perpendicular to c, with 99% of its kinetic energy on Dy; and the lowest mode of the waves that double the cell, at M, is 55 cm⁻¹, moving the atoms mostly perpendicular to c, with 65% of its kinetic energy on Dy, 19% on Te and 10% on O. A mode can be low because its atoms are heavy, so these shares needn't show which atom is held most loosely.", "A separate calculation of its harmonic spectrum, by frozen waves, found no imaginary mode at its own wavevectors.", "The remaining notes are on the crystal's structure and ground state.", "Learned potentials relaxed some other structures of this formula and put them higher, and DFT didn't calculate them, so one may still be lower."]}, "run_times": {"this_property": ["Drawing of randomly displaced supercells: 2 s on 4 vCPUs (AMD EPYC).", "Our DFT code, r²SCAN+U single point, 44 runs (spin-polarised): from 32 s (108 atoms, 3 k-points) to 2.8 min (180 atoms, 4 k-points) on 16 vCPUs, summing to 46 min.", "Our DFT code, PBEsol+U single point (36 atoms, 24 k-points, spin-polarised): 56 s on 4 vCPUs (AMD EPYC).", "Our DFT code, PBEsol+U single point (36 atoms, 90 k-points, spin-polarised): 70 s on 16 vCPUs (Intel Xeon).", "Our DFT code, PBEsol+U relaxation (36 atoms, 24 k-points, spin-polarised, 5 steps): 79 s on 16 vCPUs (AMD EPYC).", "Our DFT code, PBEsol+U single point with band energies, 2 runs (36 atoms, 90 k-points, spin-polarised): 45 s (bands at 10 k-points) and 71 s (bands at 47 k-points) on 16 vCPUs (AMD EPYC).", "Our DFT code, PBEsol+U DFPT permittivity and Born charges with their ground state (36 atoms, 45 k-points, 96-point k-mesh for the field's response in a reduced basis, spin-polarised): 11 min on 16 vCPUs (AMD EPYC).", "phono3py and FourPhonon, phonon Boltzmann transport with three-phonon scattering and randomly sampled four-phonon processes, after a fit of force constants to given forces (18 atoms, 405 three-phonon q-points): 4.8 min on 16 vCPUs (AMD EPYC).", "Together these used 18 vCPU-hours."]}}